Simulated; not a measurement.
{"formula": "SrPd5H8", "space_group": "P1", "property": "relaxed structure and formation energy", "method": {"name": "r²SCAN", "program": "dft", "known_error": "On compounds other than oxides and halides in our tests, it missed measured formation enthalpies by 0.06 eV per atom and volumes by 1.6% on average. Its competing phases and elements may have used any of our builds. Put on one zero, their energies agreed within 0.13 meV per atom in nine of ten, but about one magnetic run in fifty ended in another state."}, "notes": ["The hull is built from a list of measured and predicted phases of these elements, in the same method. Most of those were relaxed by a learned potential and then loosely by DFT, which in a few left the potential's cell as it was.", "In our tests the cohesive energies of 22 transition metals missed by 0.4 eV per atom on average, and a compound carries its elements' errors in proportion.", "The states at the Fermi level are averaged over about 0.1 eV.", "The formation energy leaves out zero-point energy, which matters with so much hydrogen.", "A label such as Pd1 counts that element's sites, in the structure's order.", "The formation energy is relative to fcc Sr (ferromagnetic in r²SCAN, unlike the real metal; the moments lower that metal by about 8 meV per Sr atom), fcc Pd (ferromagnetic in r²SCAN, unlike the real metal; the moments lower that metal by about 10 meV per Pd atom) and H₂ molecules.", "Our list of phases has no other structure of this formula, so none was compared."], "structure": {"cell": {"a": 4.988, "b": 5.292, "c": 6.235, "alpha": 98.44, "beta": 100.45, "gamma": 95.64}, "sites": [["Sr", "1a", 0, 0, 0], ["Pd", "1a", 0.0202, 0.5667, 0.2672], ["Pd", "1a", 0.1055, 0.4922, 0.6992], ["Pd", "1a", 0.3436, 0.9711, 0.5776], ["Pd", "1a", 0.5487, 0.4587, 0.4445], ["Pd", "1a", 0.6316, 0.4001, 0.8898], ["H", "1a", -0.0036, 0.5144, 0.9795], ["H", "1a", 0.303, 0.1749, 0.3862], ["H", "1a", 0.3021, 0.2221, 0.7855], ["H", "1a", 0.3626, 0.7322, 0.3452], ["H", "1a", 0.3805, 0.7695, 0.7745], ["H", "1a", 0.6736, 0.4056, 0.1784], ["H", "1a", 0.7729, 0.2976, 0.6171], ["H", "1a", 0.8759, 0.66, 0.5284]], "relaxed_in": "r²SCAN", "before_relaxation": {"source": "a calculated one from the Alexandria database", "space_group": "P1", "cell": {"a": 5.005, "b": 5.297, "c": 6.262, "alpha": 97.84, "beta": 99.76, "gamma": 97.51}, "sites": [["Sr", "1a", 0, 0, 0], ["Pd", "1a", 0.0444, 0.5683, 0.2697], ["Pd", "1a", 0.1224, 0.4943, 0.7049], ["Pd", "1a", 0.3609, 0.9797, 0.581], ["Pd", "1a", 0.5662, 0.4749, 0.4512], ["Pd", "1a", 0.6432, 0.408, 0.8996], ["H", "1a", 0.0182, 0.5156, 0.9803], ["H", "1a", 0.3048, 0.1899, 0.391], ["H", "1a", 0.3092, 0.225, 0.7897], ["H", "1a", 0.3908, 0.7453, 0.3468], ["H", "1a", 0.4083, 0.7729, 0.778], ["H", "1a", 0.6899, 0.4063, 0.1899], ["H", "1a", 0.7744, 0.303, 0.6287], ["H", "1a", 0.9069, 0.6705, 0.5283]]}}, "values": {"formation_energy_eV_per_atom": -0.215, "energy_above_hull_meV_per_atom": 55, "cohesive_energy_eV_per_atom": 3.14, "band_gap_eV": 0.0, "states_at_fermi_level_per_eV_per_atom": 0.08, "unenhanced_sommerfeld_coefficient_mJ_per_K2_per_mol_of_atoms": 0.18, "density_g_per_cm3": 6.57, "volume_Å3_per_atom": 11.34, "magnetic_order": "none", "dimensions_of_bonding": 3, "is_polar": true, "nearest_neighbours_Å": {"Pd–H": 1.72, "Sr–H": 2.51}, "neighbours": {"Sr": "10 H at 2.51 to 3.19 Å and 2 Pd at 3.01 and 3.02 Å (Pd–Sr–Pd 138°) [2 more Pd at 3.19 Å]", "Pd1": "4 H at 1.75 to 1.92 Å and 5 Pd at 2.73 to 2.82 Å [PdH₄ square, angles 80 to 102°]", "Pd2": "5 H at 1.81 to 1.91 Å and 6 Pd at 2.74 to 2.95 Å", "Pd3": "6 H (4 at 1.72 to 1.80 and 2 at 2.57 to 2.66 Å) and 5 Pd at 2.81 to 3.05 Å [PdH₄ square, angles 85 to 96°]", "Pd4": "5 H at 1.78 to 1.91 Å and 7 Pd at 2.80 to 3.05 Å", "Pd5": "5 H (4 at 1.77 to 1.98 and 1 at 2.54 Å) and 5 Pd at 2.73 to 2.86 Å", "H1": "3 Pd (1 at 1.75, 1 at 1.82 and 1 at 1.91 Å) and 2 Sr at 2.55 and 2.75 Å", "H2": "2 Pd at 1.72 and 1.79 Å (115° apart) and 1 Sr at 2.59 Å", "H3": "3 Pd (2 at 1.77 and 1 at 1.90 Å) and 1 Sr at 2.51 Å", "H4": "3 Pd (1 at 1.79, 1 at 1.80 and 1 at 1.91 Å)", "H5": "4 Pd (2 at 1.74 to 1.85 and 2 at 2.54 to 2.75 Å) and 1 Sr at 2.83 Å", "H6": "3 Pd (1 at 1.77, 1 at 1.80 and 1 at 1.87 Å) and 1 Sr at 3.02 Å", "H7": "4 Pd (3 at 1.78 to 1.98 and 1 at 2.57 Å)", "H8": "3 Pd (1 at 1.80, 1 at 1.81 and 1 at 1.92 Å) and 1 Sr at 3.14 Å"}, "lowest_mixture_of_other_formulas": [{"formula": "PdH", "space_group": "F-43m", "share_of_atoms": 0.571, "formation_energy_eV_per_atom": -0.11, "structure_is_from": "OQMD"}, {"formula": "SrPdH3", "space_group": "Pm-3m", "share_of_atoms": 0.357, "formation_energy_eV_per_atom": -0.581, "structure_is_from": "the Materials Project"}, {"formula": "H2", "share_of_atoms": 0.071}], "energy_above_that_mixture_meV_per_atom": 55}, "notes_on_the_results": {"notes": ["DFT reaches this structure both by itself and after a learned potential has taken the relaxation's first steps. No distortion of lower symmetry was looked for, except any that an order of spins or orbitals brings, so the crystal may be unstable against one.", "Through its 10 H, Sr shares faces with 4 Pd, edges with 5 Pd, and corners with 4 Sr and 9 Pd. Through its 4 to 6 H, each Pd shares faces with 0 to 2 Sr, edges with 0 to 2 Sr and 3 to 4 Pd, and corners with 0 to 5 Sr and 3 to 5 Pd (Pd–H–Pd 95 to 170°).", "The PdH in the mixture lies 51 meV per atom below a measured form, which is in space group Fm-3m (COD 1539199).", "No lower state came from starting with parallel spins.", "Its electrons could fill whole bands, but these overlap the next by at least 0.74 eV."]}, "run_times": {"relaxation_and_ground_state": ["The learned potential PET-MAD, first guess at the structure, which DFT may not use (14 atoms): 10 s on 4 vCPUs (AMD EPYC).", "r²SCAN single point, 6 runs (14 atoms): from 11 s (72 k-points, spin-polarised) to 50 s (600 k-points) on 16 vCPUs (Intel Xeon), summing to 2.5 min.", "r²SCAN relaxation, 2 runs (14 atoms): 13 s (100 k-points, 4 steps) and 40 s (270 k-points, 7 steps) on 16 vCPUs (Intel Xeon).", "r²SCAN single point with band energies, 3 runs (14 atoms, 320 k-points): from 24 s (bands at 15 k-points) to 29 s (bands at 22 k-points) on 16 vCPUs, summing to 81 s.", "Together these used 76 vCPU-minutes."]}}